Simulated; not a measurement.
{"formula": "TiO(SO4)", "space_group": "C2/c", "property": "orbital make-up of the electronic states", "method": {"name": "r²SCAN, with Löwdin's projections of the states", "program": "our DFT code", "known_error": "In our tests on 61 crystals, our DFT code and VASP agreed within 0.05 eV on a centre and 1 point on a share nine times in ten, but another choice of orbitals often changes a share by 10 to 60% of itself, and typically moves a centre by 0.1 eV, or by 0.3 for an early metal's d and 0.7 for a metal's p."}, "notes": ["Our DFT code projects the states on free atoms' orbitals, made orthogonal by Löwdin's method, and our own script averages over energy, so counts and shares are approximate.", "A shell's centre is the mean energy of the middle 80% of its filled states, over all its element's atoms, and its marks are the means around their 10% and 90% points. Its count includes its share of the bonds, so a formally empty shell has one too.", "What a shell has below the lowest energy that is counted, as in the 2s bands of N, O and F, is left out, so its count can be short.", "Energies are from the valence-band top, and states are counted down to −12 eV. A shell may have gaps between its marks, so its centre is a mean and needn't be a level. Weight in a distant band can pull a mark far out, and the centre too.", "The shares of the highest filled and the lowest empty state are means over any states that are degenerate with them. Those within 0.3 eV can differ, since a flatter band nearby can outweigh that state.", "The rest of the states lies in shells that aren't named, such as most elements' outer s, or in no orbital, as between the atoms. Most metals' empty p shells aren't projected on, so their neighbours' counts and shares take in part of that weight.", "The remaining notes are on the crystal's structure and ground state.", "In a wide-gap oxide of Ti, V, Nb, Ta, Mo or W, the gap in r²SCAN is typically 0 to 15% below the measured edge of absorption, by our tests."], "values": {"filled_shells": {"Ti 3d": {"electrons_per_atom": 2.0, "centre_eV": -3.06, "lower_mark_eV": -7.2, "upper_mark_eV": -1.0}, "S 3p": {"electrons_per_atom": 1.2, "centre_eV": -6.52, "lower_mark_eV": -7.3, "upper_mark_eV": -3.4}, "O 2p": {"electrons_per_atom": 4.8, "centre_eV": -2.82, "lower_mark_eV": -7.1, "upper_mark_eV": -0.5}}, "shares_within_0.3_eV_of_the_valence_band_top_percent": {"O 2p": 96, "Ti 3d": 3, "the rest": 1}, "shares_within_0.3_eV_of_the_conduction_band_bottom_percent": {"Ti 3d": 87, "O 2p": 8, "S 3p": 2, "the rest": 2}, "shares_of_the_highest_filled_state_percent": {"O 2p": 96, "Ti 3d": 3, "the rest": 1}, "shares_of_the_lowest_empty_state_percent": {"Ti 3d": 89, "O 2p": 6, "S 3p": 2, "the rest": 3}}, "structure": {"cell": {"a": 5.145, "b": 13.783, "c": 9.489, "beta": 89.94}, "sites": [["Ti", "4c", 0.25, 0.25, 0], ["Ti", "4e", 0, 0.0887, 0.25], ["S", "8f", 0.2499, 0.3919, 0.4331], ["O", "8f", 0.0092, 0.3481, 0.0851], ["O", "8f", 0.0515, 0.1851, 0.5912], ["O", "8f", 0.201, 0.1709, 0.1566], ["O", "8f", 0.2219, 0.0313, 0.6698], ["O", "8f", 0.2268, 0.0699, 0.4216]], "relaxed_in": "r²SCAN", "starting_structure": "a calculated one from the Materials Project"}, "ground_state": {"method": "r²SCAN", "program": "our DFT code", "energy_above_hull_meV_per_atom": 0, "magnetic_order": "none"}, "run_times": {"this_property": ["Our DFT code, r²SCAN single point with density of states (28 atoms, 75 k-points, 864-point k-mesh for the density of states): 51 s on 16 vCPUs (AMD EPYC)."]}}